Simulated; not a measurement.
{"formula": "Mg4Pt2InAl", "space_group": "P-6m2", "property": "electric field gradients and quadrupole couplings", "method": {"name": "r²SCAN", "program": "dft", "known_error": "In our tests on 74 crystals, 83 quadrupole couplings of various elements lay typically 10% from the measured ones, and within 25% four times in five, though small ones can be far off."}, "notes": ["Spin–orbit coupling is left out, which can move the gradients at and beside Pt and In. In our tests it moved some heavy elements' by next to nothing, and Bi's in Bi₂Se₃ by over half."], "caution": "Some of these results are doubtful; see the notes after them.", "structure": {"cell": {"a": 4.506, "c": 8.51}, "sites": [["Mg", "2g", 0, 0, 0.3323], ["Mg", "2h", "1/3", "2/3", 0.1742], ["Pt", "1a", 0, 0, 0], ["Pt", "1d", "1/3", "2/3", 0.5], ["In", "1e", "2/3", "1/3", 0], ["Al", "1f", "2/3", "1/3", 0.5]], "relaxed_in": "r²SCAN", "starting_structure": "a calculated one from the Open Quantum Materials Database"}, "values": {"sites": null}, "ground_state": {"method": "r²SCAN", "program": "dft", "energy_above_hull_meV_per_atom": 34, "magnetic_order": "none"}, "notes_on_the_results": {"notes": ["The gradients are for atoms at rest. Vzz is the tensor's principal value of largest size, in 10²¹ V/m², and η its asymmetry. A site's number counts its element's sites in the structure's order. None is given as a value, since a gradient at Pt didn't settle.", "The gradient at Pt1 didn't settle, since its Vzz of about −1.80 changes by 0.79 on a coarser mesh of k-points.", "At Pt2, Vzz = −3.12 along c (towards a neighbouring Mg) and η = 0. A coarser mesh of k-points changes it by 20%.", "By Löwdin's projections, Pt2's d orbitals hold 9.26 electrons, and dxy + dx²−y² − (dxz + dyz)/2 − dz² is −0.08, with z along the axis of Vzz. These counts move charge from anions to cations, so they compare only between sites with like neighbours, and to about 0.03 electron. A positive imbalance makes Vzz more positive, but uneven p orbitals, which aren't counted, often outweigh it.", "Vzz at other sites: Mg1 −0.87, Mg2 −1.08, In +28.8, Al +5.17.", "At another element's site that isn't called unsure, a coarser mesh of k-points may change the gradient by up to a quarter, or by 0.04 × 10²¹ V/m² where it is small."]}, "run_times": {"this_property": ["r²SCAN single point with electric field gradients (8 atoms, 3,240 k-points, 800 eV cutoff): 39 s on 16 vCPUs (AMD EPYC).", "r²SCAN single point with electric field gradients (8 atoms, 1,568 k-points, 800 eV cutoff): 76 s on 4 vCPUs (AMD EPYC).", "r²SCAN single point (8 atoms, 726 k-points): 22 s on 4 vCPUs (AMD EPYC).", "Together these used 17 vCPU-minutes."]}}